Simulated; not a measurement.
{"formula": "La2HfZrPt2", "space_group": "Ibam", "property": "orbital make-up of the electronic states", "method": {"name": "r²SCAN, with Löwdin's projections of the states", "program": "our DFT code", "known_error": "In our tests on 61 crystals, our DFT code and VASP agreed within 0.05 eV on a centre and 1 point on a share nine times in ten, but another choice of orbitals often changes a share by 10 to 60% of itself, and typically moves a centre by 0.1 eV, or by 0.3 for an early metal's d and 0.7 for a metal's p."}, "notes": ["Our DFT code projects the states on free atoms' orbitals, made orthogonal by Löwdin's method, and our own script averages over energy, so counts and shares are approximate.", "A shell's centre is the mean energy of the middle 80% of its filled states, over all its element's atoms, and its marks are the means around their 10% and 90% points. Its count includes its share of the bonds, so a formally empty shell has one too.", "Energies are from the Fermi level, and states are counted down to −12 eV, or −17 for La 5d, Hf 5d and Zr 4d. A shell may have gaps between its marks, so its centre is a mean and needn't be a level. Weight in a distant band can pull a mark far out, and the centre too.", "Densities of states are of both spins, and are converged to about 5%, except beside narrow peaks and in dips. Those at the Fermi level are averaged over about 0.1 eV, so beside a steep edge they take in its tail.", "The rest of the states lies in shells that aren't named, such as most elements' outer s, or in no orbital, as between the atoms. Most metals' empty p shells aren't projected on, so their neighbours' counts and shares take in part of that weight.", "The d shell of La is wide enough to take in part of the neighbours' states, so its weight in the filled states and at the Fermi level can be too high.", "The f shell of La is empty in the free atom, so its count is mixed in from other states, and its weight in the filled states and at the Fermi level depends much on the projection.", "These states are calculated without spin–orbit coupling, which would split Hf 5d and Pt 5d."], "structure": {"cell": {"a": 6.691, "b": 13.773, "c": 6.688}, "sites": [["La", "8j", 0.2476, 0.1903, 0], ["Hf", "4a", 0, 0, 0.25], ["Zr", "4b", 0.5, 0, 0.25], ["Pt", "8j", 0.2469, 0.9046, 0]], "relaxed_in": "r²SCAN", "starting_structure": "a calculated one from the Alexandria database"}, "values": {"filled_shells": {"La 5d": {"electrons_per_atom": 2.3, "centre_eV": -1.54, "lower_mark_eV": -4.5, "upper_mark_eV": -0.2}, "La 4f": {"electrons_per_atom": 0.1, "centre_eV": -1.68, "lower_mark_eV": -4.3, "upper_mark_eV": -0.1}, "Hf 5d": {"electrons_per_atom": 2.9, "centre_eV": -2.49, "lower_mark_eV": -4.6, "upper_mark_eV": -0.3}, "Zr 4d": {"electrons_per_atom": 3.0, "centre_eV": -2.36, "lower_mark_eV": -4.6, "upper_mark_eV": -0.3}, "Pt 5d": {"electrons_per_atom": 8.7, "centre_eV": -4.03, "lower_mark_eV": -4.6, "upper_mark_eV": -3.4}}, "states_at_the_fermi_level_per_eV_per_atom": 0.78, "mean_states_per_eV_per_atom_in_ranges_from_the_fermi_level": {"−1.5 to 0 eV": 0.78, "−0.3 to 0 eV": 0.95, "0 to 0.3 eV": 0.67, "0 to 1.5 eV": 1.03}, "shares_at_the_fermi_level_percent": {"La 5d": 35, "Hf 5d": 16, "Zr 4d": 16, "Pt 5d": 6, "La 4f": 4, "the rest": 23}, "states_at_the_fermi_level_per_eV_per_atom_of_its_element": {"La 5d": 0.82, "La 4f": 0.093, "Hf 5d": 0.75, "Zr 4d": 0.74, "Pt 5d": 0.13}}, "ground_state": {"method": "r²SCAN", "program": "our DFT code", "energy_above_hull_meV_per_atom": 0, "magnetic_order": "none"}, "notes_on_the_results": {"notes": ["Within 1.5 eV of the Fermi level the density of states, per eV and atom and averaged over about 0.1 eV, is highest (2.06) at +1.25 eV. Within 1.5 eV of the Fermi level it is lowest (0.31) at −1.30 eV."]}, "run_times": {"this_property": ["Our DFT code, r²SCAN single point with density of states (12 atoms, 6×6×6 k-mesh, 11×11×11 k-mesh for the density of states): 54 s on 16 vCPUs (AMD EPYC)."]}}